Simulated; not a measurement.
{"reaction": "[Cr(C₃H₃O₄)(H₂O)₄]²⁺ ⇌ [Cr(C₃H₂O₄)(H₂O)₄]⁺ + H⁺", "what": "Loss of a proton from Cr(III) with 1 × malonate, at a net charge of +2", "ligand": {"name": "malonate", "as_a_neutral_molecule": "C₃H₄O₄", "SMILES_without_its_movable_protons,_and_with_its_donors_numbered": "[O-:1]C(=[O:2])CC([O-:3])=[O:4]"}, "about": "An equilibrium in water at 25 °C and infinite dilution, of the sort that decides what wet etches, cleans and polishes dissolve and keep in solution. A complex here has one central atom, and is given in its lowest form found, with whatever number of bound waters that has. Ions and ligands are crossed to fill series, so many of these species would really precipitate, polymerise or react further, or form too slowly to be seen, and none of that is considered.", "series": ["Loss of a proton from M(III) with 1 × malonate, at a net charge of +2", "Loss of a proton from Cr(III) with 1 × L, at a net charge of +2", "Loss of a proton from Cr(III) with n × malonate, at a net charge of +4 − 2n", "Loss of a proton from Cr(III) with 1 × malonate, at a net charge of q"], "method": {"solvent": "There are two models of the water, both inside a continuum. The fuller one gives each solute 12 explicit outer waters, beyond any that are bound to its centre. The other has no outer waters. The continuum has no hydrogen bonds, and hydrates small or highly charged ions too weakly, so without outer waters a reaction that neutralises charge is often too favourable by many powers of ten.", "structures": "The learned potential OrbMol-v2, with a cheap continuum and corrections from DFT, searched the number of bound waters, the donors, the protons' places, the shape and the conformation. The lowest forms were then relaxed in B3LYP-D4 by PySCF, in C-PCM water with SMD's radii, with def2-SVP on H to F, def2-TZVP on heavier atoms (less the main groups' f functions), and diffuse functions on N, chalcogens and halogens. They were ranked by their free energy in ωB97M-V, the main method, less 8 kJ/mol for each bound water, which is our estimate of its gain from outer waters. The lowest was given outer waters, as were any close second and any likely form with one or two more bound waters, which may last only among outer ones. The lowest of those was then taken, by that method and the potential's vibrations, or by DFT's own where those were in doubt. It's used in every method. The model with no outer waters uses the form from which that cluster was begun, which needn't be its own lowest. Except under its clusters, a species is described below as it is with no outer waters.", "outer_waters": "The learned potential searched about 250 arrangements of the outer waters on that form, and B3LYP-D4 relaxed the whole of the likeliest cluster in which the solute keeps its protons and ligands. Its vibrations are from one-sided differences of DFT's forces, less the potential's estimate of their anharmonic error. A solute X has the chemical potential of X(H₂O)₁₂, less that of (H₂O)₁₂ at a twelfth of the liquid's concentration. One minimum so stands for the liquid's many arrangements. Bound waters may come off as it relaxes, which leaves more than 12 outer ones, and those further ones are subtracted at water's own chemical potential. The solute's conformation isn't searched again among the waters, so it may keep an inner hydrogen bond that they would really open. A free ligand, or an ion with only water's ligands, usually has the mean of two or three independent searches. Any CCSD(T) value with outer waters is ωB97M-V's, plus what CCSD(T) changes in the reaction without them, in which each proton is for this counted as H₃O⁺ less H₂O. There is none if a species has another form among the waters.", "free_energies": "All methods share the terms for nuclear motion: a rigid rotor with B3LYP-D4's unscaled harmonic vibrations, from differences of its forces, with Grimme's free-rotor entropy for modes under about 100 cm⁻¹. Small imaginary wavenumbers, which waters' nearly free turns often give, count as real. The terms include the spin's multiplicity and the symmetry number, which for a complex and its clusters is that of its donors on the nearest ideal polyhedron, halved if it's chiral and its ligand isn't. A linear complex has the whole molecule's, if that is larger. Other forms, conformers and orbital degeneracy aren't counted. Solutes are at 1 mol/L, and water is the pure liquid.", "energies": "Final energies are single points by PySCF, in the def2-TZVPD basis with density fitting, in SMD's continuum of water at 25 °C, with SMD18's radii for Br and I and at least 2 Å for each metal. Elements past Kr have def2's scalar-relativistic core potentials, and there is no other relativity, no spin–orbit coupling and no counterpoise correction. The second continuum is C-PCM, with 1.2 times the van der Waals radii (1.32 Å for H, and at least 2.4 Å for metals) and no surface tensions. The values in a vacuum are on the same structures. There most ions with two or more negative charges don't bind their last electrons, which only the basis holds in. Open shells are unrestricted. Several fillings of the centre's open shell were tried where its levels lie close.", "water": "With outer waters, a water molecule's chemical potential is the step from (H₂O)₁₂ to (H₂O)₁₃, by the means of about 16 searches of each. Without them, it's that of one molecule in the continuum, at 55.34 mol/L.", "protons": "With outer waters, the proton's chemical potential is calculated, as the step from (H₂O)₁₂ to H⁺(H₂O)₁₂. Without them it isn't calculated: its hydration free energy is −1112.5 kJ/mol, which Tissandier and colleagues derived from measurements (as given by Kelly, Cramer and Truhlar, J. Phys. Chem. B 111, 408).", "properties": "Charges, spins and Wiberg's bond orders are of ωB97M-V's orbitals in SMD, in intrinsic atomic orbitals that are built on the free atoms' Hartree–Fock orbitals. The frontier levels are that calculation's too, where the lowest empty one is often a diffuse state, and the dipole is about the centre of mass.", "tests": "Of 464 species that were searched again with twice the starts, 13 came out over 14 kJ/mol lower with outer waters, which is 2.5 powers of ten in a constant, and 13 as much higher. The largest fall was 25 kJ/mol. Of 925 searches of outer waters on ions that had several, 1 ended over 25 kJ/mol above their middle one, or the lower of two. Such a stray is left out, but wouldn't be noticed in a complex with a ligand, which nearly always has only one. In 189 reactions with no outer waters, ωB97M-V/def2-QZVPPD was 2.9 kJ/mol from the main method on average (4.2% of their free energies' mean size). In 189 reactions with no outer waters, ωB97M-V by Psi4 was 0.9 kJ/mol from the main method on average (1.3% of their free energies' mean size).", "runs": "The runs below include those on rival forms, whose warnings needn't apply to the forms that are used."}, "results": [{"model": "with 12 outer waters", "equation": "[Cr(C₃H₃O₄)(H₂O)₄]²⁺ ⇌ [Cr(C₃H₂O₄)(H₂O)₄]⁺ + H⁺", "known_error": "Against 183 pKa values of complexes and oxoacids that were measured, or follow from measured constants, ωB97M-V's values with 12 outer waters were 1.6 powers of ten off on average (26% of their mean size), with a mean error of −0.3. The other methods' average misses were: PBE0-D3(BJ) 2.2, r²SCAN-D4 2.6, CCSD(T) 2.1 (on 81). Between like-charged cases that differ only in the ion or the ligand, the 1548 changes were off by 55% of their measured mean size, and 90% of the 1221 of a power of ten or more had the right sign. Within one oxidation state, the 563 changes were off by 80% of their measured mean size, and 85% of the 362 of a power of ten or more had the right sign. The check of ωB97M-V, whose marks were 2 powers of ten, 50% and 85%, was missed. For the 27 with this case's charges, the mean error was −0.4, with a standard deviation of 1.6. For the 7 with this ion, the mean error was −0.6, with a standard deviation of 1.5. Too few have this ligand to give an error for those.", "scatter": "Independent searches of one solute's outer waters scatter by about 6 kJ/mol, which here is a standard deviation of about 1.4 in the value.", "pKa": {"ωB97M-V": -1.4, "PBE0-D3(BJ)": -2.3, "r²SCAN-D4": -2.6}, "agreement": "The 3 methods agree in sign, and span 1.2, or 86% of ωB97M-V's value. They share the structures and the model of the water, whose errors aren't in that spread."}, {"model": "with no outer waters", "equation": "[Cr(C₃H₃O₄)(H₂O)₄]²⁺ ⇌ [Cr(C₃H₂O₄)(H₂O)₄]⁺ + H⁺", "known_error": "Against 184 pKa values of complexes and oxoacids that were measured, or follow from measured constants, ωB97M-V's values with no outer waters were 3.7 powers of ten off on average (61% of their mean size), with a mean error of −1.6. The other methods' average misses were: PBE0-D3(BJ) 3.7, r²SCAN-D4 3.6, LC-ωPBE-D3(BJ) 3.8, CCSD(T) 4.3 (on 98). Between like-charged cases that differ only in the ion or the ligand, the 1583 changes were off by 91% of their measured mean size, and 87% of the 1256 of a power of ten or more had the right sign. Within one oxidation state, the 564 changes were off by 118% of their measured mean size, and 85% of the 363 of a power of ten or more had the right sign. The check of ωB97M-V, whose marks were 2 powers of ten, 50% and 85%, was missed. For the 27 with this case's charges, the mean error was −3.1, with a standard deviation of 2.6. For the 7 with this ion, the mean error was −4.5, with a standard deviation of 3.0. Too few have this ligand to give an error for those.", "pKa": {"ωB97M-V": -7.4, "PBE0-D3(BJ)": -5.1, "r²SCAN-D4": -6.2, "LC-ωPBE-D3(BJ)": -5.0}, "agreement": "The 4 methods agree in sign, and span 2.4, or 32% of ωB97M-V's value. They share the structures and the model of the water, whose errors aren't in that spread.", "in_another_continuum": {"ωB97M-V in C-PCM": -10.4}}], "free_energy's_parts_kJ_per_mol": {"ωB97M-V energy in a vacuum": 613.1, "ωB97M-V SMD solvation": 509.2, "the protons' cited hydration": -1112.5, "B3LYP-D4 nuclear motion, with spin and symmetry": -51.9, "total with no outer waters": -42.1, "ωB97M-V change to the model with outer waters": 33.9, "total with 12 outer waters": -8.2}, "species": [{"species": "[Cr(C₃H₃O₄)(H₂O)₄]²⁺", "spin": "quartet", "spins_tried": ["quartet"], "ωB97M-V_⟨S²⟩": 3.765, "coordination_number": 6, "shape": "octahedral", "opposite_each_other": ["H₂O and H₂O", "H₂O and carboxyl O of C₃H₃O₄", "H₂O and carboxyl O of C₃H₃O₄"], "bonds_to_the_centre": [{"donor": "carboxyl O of C₃H₃O₄", "B3LYP-D4_lengths_Å": [1.903, 1.97], "ωB97M-V_bond_orders": [0.52, 0.38]}, {"donor": "H₂O", "B3LYP-D4_lengths_Å": [2.007, 2.011, 2.018, 2.026], "ωB97M-V_bond_orders": [0.35, 0.35, 0.33, 0.31]}], "ωB97M-V_charges_e": {"Cr": 1.58, "C₃H₃O₄": -0.4, "H₂O, on average": 0.21}, "ωB97M-V_spin_on_the_centre": 2.92, "the_ligands'_movable_protons_are_on": {"carboxyl O": 1}, "most_positive_proton": {"on": "O", "ωB97M-V_charge_e": 0.453, "B3LYP-D4_bond_length_Å": 0.974}, "ωB97M-V_levels_eV": {"highest filled": -10.81, "lowest empty": -0.222}, "ωB97M-V_dipole_D": 20.83, "ωB97M-V_SMD_solvation_energy_kJ_per_mol": -1004.2, "B3LYP-D4_zero_point_energy_kJ_per_mol": 443.6, "symmetry_number": 2, "searched": {"relaxations by the learned potential": 220, "constitutions ranked by DFT": 16, "forms that DFT began to relax": 9}, "other_forms": [{"form": "[Cr(C₃H₃O₄)(H₂O)₅]²⁺", "spin": "quartet", "shape": "octahedral", "donors": {"carboxyl O of C₃H₃O₄": 1, "H₂O": 5}, "the_ligands'_movable_protons_are_on": {"carboxyl O": 1}, "free_energy_above_it_with_no_outer_waters_kJ_per_mol": {"ωB97M-V": -1.9, "PBE0-D3(BJ)": -3.6, "r²SCAN-D4": -4.2, "LC-ωPBE-D3(BJ)": 0.7}}], "B3LYP-D4_harmonic_wavenumbers_cm⁻¹": "51 62 78 92 123 131 154 165 166 177 183 197 200 207 244 278 306 340 393 406 417 431 441 445 469 479 502 512 515 588 675 703 721 732 744 750 787 944 958 984 1186 1218 1296 1334 1361 1486 1582 1584 1590 1591 1648 1686 3036 3165 3648 3710 3711 3714 3718 3786 3786 3787 3789", "B3LYP-D4_atoms_Å": "Cr 0.000 0.000 0.000; O -0.144 1.439 1.337; C 0.765 2.188 1.740; O 0.525 3.083 2.652; C 2.164 2.171 1.221; C 2.711 0.819 0.766; O 1.889 -0.033 0.227; O 3.911 0.591 0.876; H 2.159 2.823 0.326; H 2.842 2.630 1.949; O 0.102 -1.472 -1.378; O -0.187 -1.359 1.470; O 0.169 1.365 -1.462; O -2.013 0.059 -0.220; H -0.417 3.075 2.922; H -0.393 -1.349 -2.207; H -0.082 -2.378 -1.074; H -0.953 -1.960 1.437; H 0.596 -1.907 1.657; H 0.969 1.316 -2.015; H -0.588 1.468 -2.065; H -2.465 -0.756 -0.499; H -2.538 0.435 0.509", "forms_compared_with_outer_waters": {"about": "Each is from its own search, and as DFT left it. Their free energies are by ωB97M-V and the learned potential's vibrations, and are unsure by about 10 kJ/mol. ", "forms": [{"form": "[Cr(C₃H₃O₄)(H₂O)₄]²⁺", "spin": "quartet", "shape": "octahedral", "donors": {"carboxyl O of C₃H₃O₄": 2, "H₂O": 4}, "the_ligands'_movable_protons_are_on": {"carboxyl O": 1}, "free_energy_kJ_per_mol": 0}, {"form": "[Cr(C₃H₃O₄)(H₂O)₅]²⁺", "spin": "quartet", "shape": "octahedral", "donors": {"carboxyl O of C₃H₃O₄": 1, "H₂O": 5}, "the_ligands'_movable_protons_are_on": {"carboxyl O": 1}, "free_energy_kJ_per_mol": 9}]}, "its_clusters_with_outer_waters": [{"hydrogen_bonds_given_to_the_outer_waters": 9, "hydrogen_bonds_taken_from_them": 2, "ωB97M-V_charge_on_them_e": 0.78, "B3LYP-D4_bonds_to_the_centre_Å": {"carboxyl O of C₃H₃O₄": [1.933, 1.976], "H₂O": [1.983, 1.991, 1.996, 2.022]}, "ωB97M-V_chemical_potential_less_that_with_no_outer_waters_kJ_per_mol": -100.5}], "the_first_cluster's_B3LYP-D4_atoms_Å": "Cr 0.000 0.000 0.000; O -0.247 1.379 1.394; C 0.571 2.223 1.810; O 0.298 2.938 2.850; C 1.888 2.480 1.141; C 2.606 1.236 0.620; O 1.909 0.270 0.140; O 3.844 1.204 0.642; H 1.670 3.106 0.256; H 2.548 3.053 1.801; O 0.295 -1.468 -1.312; O 0.100 -1.381 1.474; O -0.057 1.406 -1.416; O -1.974 -0.164 -0.087; H -0.590 2.619 3.277; H -0.341 -1.643 -2.061; H 1.215 -1.516 -1.698; H -0.511 -2.162 1.298; H 1.025 -1.767 1.569; H 0.632 1.269 -2.124; H -0.932 1.489 -1.900; H -2.415 -0.983 -0.447; H -2.536 0.228 0.647; O 2.527 -2.400 1.748; H 2.521 -3.368 1.696; H 3.185 -2.106 1.073; O -2.956 -2.377 -1.172; H -2.531 -2.304 -2.059; H -3.908 -2.477 -1.323; O -1.804 1.877 3.850; H -1.424 0.969 4.031; H -2.155 2.208 4.691; O 1.662 0.827 -3.380; H 2.307 1.473 -3.705; H 2.180 0.042 -3.076; O -1.350 -2.007 -3.343; H -1.058 -2.793 -3.830; H -1.179 -1.234 -3.942; O -0.694 0.239 -4.698; H -0.653 0.309 -5.664; H 0.209 0.457 -4.362; O -1.472 -3.429 0.934; H -2.058 -3.157 0.191; H -2.070 -3.674 1.656; O -3.472 0.898 1.812; H -4.039 1.601 1.458; H -2.944 1.325 2.525; O -0.639 -0.519 4.055; H -0.395 -0.806 3.146; H -1.167 -1.247 4.417; O 4.332 -1.394 -0.134; H 5.266 -1.653 -0.126; H 4.303 -0.439 0.129; O 2.750 -1.470 -2.351; H 3.402 -1.480 -1.603; H 2.998 -2.198 -2.941; O -2.255 1.590 -2.883; H -2.927 0.979 -2.543; H -1.846 1.124 -3.649"}, {"species": "[Cr(C₃H₂O₄)(H₂O)₄]⁺", "spin": "quartet", "spins_tried": ["quartet"], "ωB97M-V_⟨S²⟩": 3.766, "coordination_number": 6, "shape": "octahedral", "opposite_each_other": ["H₂O and H₂O", "H₂O and carboxyl O of C₃H₂O₄", "H₂O and carboxyl O of C₃H₂O₄"], "bonds_to_the_centre": [{"donor": "carboxyl O of C₃H₂O₄", "B3LYP-D4_lengths_Å": [1.906, 1.91], "ωB97M-V_bond_orders": [0.51, 0.51]}, {"donor": "H₂O", "B3LYP-D4_lengths_Å": [2.022, 2.028, 2.044, 2.054], "ωB97M-V_bond_orders": [0.33, 0.33, 0.29, 0.29]}], "ωB97M-V_charges_e": {"Cr": 1.56, "C₃H₂O₄": -1.32, "H₂O, on average": 0.19}, "ωB97M-V_spin_on_the_centre": 2.92, "most_positive_proton": {"on": "O", "ωB97M-V_charge_e": 0.449, "B3LYP-D4_bond_length_Å": 0.974}, "ωB97M-V_levels_eV": {"highest filled": -10.242, "lowest empty": 0.151}, "ωB97M-V_dipole_D": 21.82, "ωB97M-V_SMD_solvation_energy_kJ_per_mol": -495.0, "B3LYP-D4_zero_point_energy_kJ_per_mol": 410.3, "symmetry_number": 2, "searched": {"relaxations by the learned potential": 440, "constitutions ranked by DFT": 40, "forms that DFT began to relax": 6}, "other_forms": [{"form": "[Cr(C₃H₃O₄)(OH)(H₂O)₄]⁺", "spin": "quartet", "shape": "octahedral", "donors": {"carboxyl O of C₃H₃O₄": 1, "H₂O": 4, "OH": 1}, "the_ligands'_movable_protons_are_on": {"carboxyl O": 1}, "free_energy_above_it_with_no_outer_waters_kJ_per_mol": {"ωB97M-V": 32.6, "PBE0-D3(BJ)": 34.3, "r²SCAN-D4": 31.2, "LC-ωPBE-D3(BJ)": 38.3}}], "B3LYP-D4_harmonic_wavenumbers_cm⁻¹": "52 70 92 98 110 120 136 157 165 168 177 182 191 205 239 279 330 352 391 396 409 426 438 452 466 486 503 528 559 643 688 705 709 730 748 812 958 966 985 1171 1297 1308 1378 1388 1580 1583 1586 1591 1649 1678 3047 3164 3715 3718 3723 3726 3786 3793 3797 3799", "B3LYP-D4_atoms_Å": "Cr 0.000 0.000 0.000; O 0.263 -0.364 -1.852; C -0.519 -0.089 -2.859; O -0.265 -0.487 -3.996; C -1.735 0.787 -2.601; C -2.534 0.507 -1.337; O -1.879 0.244 -0.244; O -3.764 0.567 -1.354; H -1.355 1.820 -2.501; H -2.399 0.760 -3.471; O -0.245 -1.980 0.360; O 1.990 -0.284 0.423; O 0.377 1.966 -0.282; O -0.252 0.390 1.991; H -0.435 -2.522 -0.426; H -0.923 -2.211 1.020; H 2.617 0.318 -0.013; H 2.335 -1.183 0.286; H 0.887 2.203 -1.076; H 0.776 2.447 0.464; H -1.152 0.299 2.350; H 0.347 -0.048 2.620", "its_clusters_with_outer_waters": [{"hydrogen_bonds_given_to_the_outer_waters": 8, "hydrogen_bonds_taken_from_them": 4, "ωB97M-V_charge_on_them_e": 0.49, "B3LYP-D4_bonds_to_the_centre_Å": {"carboxyl O of C₃H₂O₄": [1.943, 1.953], "H₂O": [2.002, 2.005, 2.012, 2.025]}, "ωB97M-V_chemical_potential_less_that_with_no_outer_waters_kJ_per_mol": -73.7}], "the_first_cluster's_B3LYP-D4_atoms_Å": "Cr 0.000 0.000 0.000; O -0.282 -0.311 -1.907; C -1.390 -0.282 -2.575; O -1.462 -0.718 -3.733; C -2.609 0.354 -1.933; C -2.894 -0.021 -0.488; O -1.906 -0.211 0.312; O -4.072 -0.102 -0.104; H -2.427 1.445 -1.935; H -3.495 0.164 -2.547; O 0.291 -1.987 0.261; O 1.965 0.225 -0.334; O -0.220 1.974 -0.252; O 0.174 0.286 1.984; H 0.512 -2.491 -0.572; H -0.450 -2.472 0.743; H 2.491 0.780 0.301; H 2.512 -0.588 -0.552; H 0.042 2.301 -1.163; H 0.283 2.541 0.405; H -0.547 -0.149 2.521; H 1.034 0.082 2.441; O 2.593 -2.594 1.749; H 2.544 -3.473 2.156; H 1.724 -2.452 1.307; O 1.833 0.524 -3.519; H 1.190 0.069 -2.932; H 2.682 0.439 -3.061; O 1.207 3.469 1.407; H 2.003 2.900 1.535; H 0.807 3.550 2.286; O 0.476 2.802 -2.683; H 1.023 3.602 -2.668; H 1.056 2.093 -3.049; O -4.207 -0.057 2.640; H -4.199 -0.115 1.650; H -4.928 -0.638 2.924; O -1.593 -3.131 1.674; H -1.682 -2.441 2.377; H -1.286 -3.929 2.130; O -1.769 -0.963 3.339; H -2.683 -0.614 3.145; H -1.699 -1.025 4.304; O 3.393 -1.941 -0.882; H 2.703 -2.479 -1.335; H 3.398 -2.299 0.029; O 2.519 -0.306 3.164; H 2.648 -1.213 2.784; H 2.551 -0.396 4.128; O 3.275 1.671 1.502; H 3.188 1.007 2.229; H 4.218 1.872 1.414; O 1.177 -3.261 -1.910; H 0.981 -2.938 -2.832; H 1.159 -4.229 -1.949; O 0.709 -2.264 -4.376; H 1.428 -1.619 -4.482; H -0.083 -1.696 -4.199"}], "run_times": ["a search by a learned potential (OrbMol-v2, with a cheap continuum), with single points and forces by B3LYP-D4 in C-PCM water in PySCF, 3 runs (25 to 26 atoms): 748 to 853 s each on 16 vCPUs (AMD EPYC).", "relaxation of the likeliest forms by B3LYP-D4 in C-PCM water, in PySCF, 2 runs (25 to 26 atoms): 1,048 to 1,427 s each on 16 vCPUs (AMD EPYC).", "a search by a learned potential (OrbMol-v2, with a cheap continuum), with single points by B3LYP-D4 in C-PCM water in PySCF (3 atoms): 18 s on 8 vCPUs (AMD EPYC).", "relaxation of the likeliest forms by B3LYP-D4 in C-PCM water, in PySCF (3 atoms): 17 s on 4 vCPUs (AMD EPYC).", "vibrations by B3LYP-D4 in C-PCM water, in PySCF (3 atoms): 5 s on 4 vCPUs (AMD EPYC).", "def2-TZVPD single points in PySCF, in four functionals in SMD water, and in ωB97M-V also in C-PCM and a vacuum, 5 runs (3 to 23 atoms): 11 to 1,653 s each on 4 vCPUs (AMD EPYC, Intel Xeon).", "def2-TZVPD single points in PySCF, in four functionals in SMD water, and in ωB97M-V also in C-PCM and a vacuum, 4 runs (25 to 26 atoms): 1,088 to 1,104 s each on 8 vCPUs (AMD EPYC).", "vibrations by B3LYP-D4 in C-PCM water, in PySCF, 4 runs (22 to 26 atoms): 736 to 1,353 s each on 16 vCPUs (AMD EPYC, Intel Xeon).", "a search of outer waters by a learned potential (OrbMol-v2, with a cheap continuum), 3 runs (58 to 62 atoms): 1,289 to 1,507 s each on 32 vCPUs (AMD EPYC).", "relaxation with outer waters by B3LYP-D4 in C-PCM water, in PySCF, 3 runs (58 to 62 atoms): 1,090 to 3,438 s each on 32 vCPUs (AMD EPYC, Intel Xeon).", "def2-TZVPD single points in PySCF, in three functionals in SMD water, 3 runs (58 to 62 atoms): 1,312 to 1,810 s each on 32 vCPUs (AMD EPYC).", "vibrations with outer waters by B3LYP-D4 in C-PCM water, in PySCF, 8 runs (58 to 59 atoms): 1,930 to 4,450 s each on 32 vCPUs (AMD EPYC, Intel Xeon)."]}